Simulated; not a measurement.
{"formula": "BaWO4", "space_group": "I4_1/a", "property": "the electronic and static permittivities, Born charges and optical vibrations at Γ", "method": {"name": "the dielectric response, starting from the crystal as relaxed in revPBE", "program": "our DFT code", "run_in": "revPBE", "as_run": ["Our DFT code calculated the response to a field and the vibrations at Γ by perturbation theory in revPBE, for the relaxed crystal."], "by_quantity": ["birefringence: revPBE, of the electrons alone, at long wavelengths; in size", "refractive index: revPBE, of the electrons alone, at long wavelengths"], "in_general": "Perturbation theory gives the electronic permittivity and, except in most magnets, the Born charges. Where it can't take the ground state's functional, another stands in. Harmonic vibrations give the ions' part. Against measurements, r²SCAN's electronic permittivity was typically 5% off (HSE06's 2%), at worst 31% high or 66% low, and the top frequency 3%. Across 120 crystals, r²SCAN's static permittivity was typically 4% off below 20, and 21% above. Our DFT code gives the electrons' response and force constants. A repeat uses VASP. Our own scripts take slopes where runs give only forces or Berry phases, impose symmetry and sum rules, find the modes, and apply Gonze and Lee's formulas."}, "notes": ["Our DFT code calculated the response to a field and the vibrations at Γ by perturbation theory in revPBE, for the relaxed crystal."], "values": {"electronic_permittivity": 3.25, "static_permittivity": 10.9, "refractive_index": 1.804, "birefringence": 0.005, "lowest_optical_vibration_at_Γ_in_cm⁻¹": 64, "highest_vibration_at_Γ_without_the_longitudinal_shift_in_cm⁻¹": 897, "highest_vibration_at_Γ_with_the_longitudinal_shift_in_cm⁻¹": 897}, "structure": {"origin_choice": 2, "cell": {"a": 5.751, "c": 13.098}, "sites": [["Ba", "4a", 0, 0.25, 0.125], ["W", "4b", 0, 0.25, 0.625], ["O", "16f", 0.1168, 0.0175, 0.7015]], "relaxed_in": "revPBE", "starting_structure": "a calculated one from the Materials Project"}, "notes_on_the_results": {"notes": ["Electronic permittivity ε∞, with the ions held: 3.26 in the plane of a and b and 3.24 along c, with a mean of 3.25. Well below the gap and above the vibrations, the mean gives a refractive index of 1.804, and the birefringence is 0.005, with the lower index for a field along c.", "Born charges in e, as means over directions: Ba +3.03, W +3.71, O −1.68 (principal values −3.14, −1.08 and −0.83).", "Static permittivity, with the ions free and the cell held: 11.4 in the plane of a and b and 9.94 along c, with a mean of 10.9. Of the 7.68 that the ions add to the mean, 4.60 comes from the vibration at 88 cm⁻¹ (kinetic energy 62% Ba, 23% W and 15% O) and 1.75 from that at 88 cm⁻¹ (64% Ba and 29% W). The polar vibrations' mean frequency, weighted by what each adds and taken over inverse squares, is 96 cm⁻¹.", "Optical vibrations at Γ, without the longitudinal shift, run from 64 to 897 cm⁻¹, and number 33. The lowest one's kinetic energy is 75% W and 17% O, and the highest one's 100% O. With the field that a long polar wave brings, the polar vibrations reach 859 cm⁻¹ at most, so the highest frequency is still the 897 of one that isn't polar."]}, "run_times": {"this_calculation": ["Our DFT code, revPBE DFPT Γ-point phonons, permittivity and Born charges with their ground state (12 atoms, 4×4×4 k-mesh): 52 s on 16 vCPUs (AMD EPYC)."]}}